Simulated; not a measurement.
{"material": "amorphous Co₄₄Fe₄₃B₁₃", "nominal_atomic_percent": {"B": 13.0, "Co": 44.0, "Fe": 43.0}, "how_its_cells_were_made": "The learned potential PET-OMat-S 1.0 cooled 4 melts of about 100 atoms (starting temperature 2700 to 3000 K) at 74 to 82 K/ps, with its pressure corrected to DFT's, to 45% of their starting temperature, and then to 300 K in a few ps. VASP, in r²SCAN at one k-point, with collinear spin from a ferromagnetic start, then relaxed each glass's atoms and volume at 0 K. So fast a quench leaves more disorder than a real glass has, and the composition may really crystallise or unmix.", "cell": "Number 2 of 4. One cell's values scatter about the glass's.", "atoms_in_the_cell": {"B": 13, "Co": 45, "Fe": 44}, "structure": {"method": "A learned potential's quench, relaxed in r²SCAN by VASP.", "cubic_cell_side_angstrom": 10.3, "positions_angstrom": {"B": [[9.68, 7.96, 0.33], [6.76, 0.69, 3.01], [9.93, 4.87, 2.91], [7.95, 9.79, 3.29], [8.58, 1.69, 6.68], [8.22, 8.02, 6.84], [9.49, 3.35, 6.87], [2.81, 5.17, 7.38], [1.12, 3.26, 0.47], [4.95, 7.31, 0.29], [2.18, 8.98, 2.56], [5.17, 0.87, 3.66], [2.75, 8.97, 4.32]], "Co": [[6.22, 9.52, 4.3], [8.17, 0.96, 4.64], [3.62, 8.67, 6.85], [1.28, 7.69, 9.81], [4.03, 2.51, 4.02], [3.82, 5.74, 1.13], [0.72, 1.8, 1.89], [2.95, 0.37, 1.12], [10.07, 0.12, 3.6], [9.12, 2.9, 3.32], [0.99, 4.33, 6.37], [8.8, 6.14, 1.57], [7.81, 3.27, 5.66], [3.12, 8.12, 0.92], [7.27, 10.22, 6.59], [9.33, 6.64, 3.77], [8.69, 9.7, 0.13], [4.15, 1.68, 9.42], [5.02, 9.62, 0.1], [2.87, 9.45, 9.22], [6.71, 4.54, 7.59], [6.36, 2.16, 7.81], [5.2, 3.83, 2.32], [4.14, 9.62, 2.85], [8.36, 3.03, 8.59], [7.34, 3.06, 1.09], [4.25, 2.18, 6.66], [8.61, 0.58, 8.39], [3.15, 4.7, 3.13], [9.92, 6.02, 9.92], [0.84, 7.39, 1.86], [4.49, 4.08, 7.9], [2.92, 7.13, 3.19], [7.14, 7.32, 3.18], [5.4, 5.77, 9.37], [10.05, 7.03, 6.08], [6.12, 8.31, 6.46], [2.18, 2.11, 5.56], [6.29, 5.64, 1.38], [5.18, 7.71, 2.2], [9.39, 8.0, 8.51], [7.14, 6.78, 8.08], [6.67, 2.59, 3.48], [1.35, 5.13, 1.42], [2.59, 0.63, 7.56]], "Fe": [[2.48, 6.76, 5.91], [7.31, 7.51, 0.24], [2.75, 4.42, 9.73], [0.34, 1.71, 7.6], [0.67, 9.8, 1.23], [2.4, 3.04, 7.76], [1.2, 5.79, 4.11], [9.07, 8.53, 2.25], [3.99, 0.11, 5.27], [10.21, 2.02, 5.25], [0.75, 8.36, 4.16], [6.74, 9.47, 1.6], [4.59, 7.87, 4.75], [5.09, 8.03, 8.65], [5.04, 0.1, 7.79], [6.04, 1.5, 5.49], [6.83, 1.13, 9.97], [7.59, 4.79, 3.26], [1.53, 10.12, 5.68], [8.97, 5.37, 7.47], [5.64, 4.04, 5.41], [8.41, 8.55, 4.86], [0.48, 9.95, 9.01], [7.26, 6.26, 5.51], [0.99, 6.05, 8.01], [7.72, 4.99, 9.81], [3.02, 2.88, 1.43], [1.27, 3.39, 3.6], [3.17, 6.76, 8.72], [1.35, 8.4, 7.38], [9.63, 9.85, 6.44], [9.53, 3.83, 1.16], [5.3, 3.57, 10.22], [8.52, 1.07, 1.9], [3.22, 4.37, 5.46], [2.14, 0.81, 3.44], [5.19, 1.42, 1.58], [9.7, 1.75, 10.17], [4.83, 6.17, 6.74], [1.81, 1.62, 9.76], [7.13, 9.14, 8.69], [5.16, 5.79, 3.77], [9.48, 4.67, 5.01], [0.26, 3.88, 8.97]]}}, "density": {"method": "The volume that VASP's r²SCAN gave after the learned potential's quench.", "known_error": "Against 31 measured amorphous metals it was 3% high on average, and its root-mean-square error in a change was 9%.", "g_per_cm3": 7.98}}